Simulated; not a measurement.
{"formula": "CaSnO3", "space_group": "Cmcm", "property": "elastic stiffness", "method": {"name": "r²SCAN, from the stresses under strains of about 1% with the atoms relaxed, at 0 K", "program": "dft", "known_error": "In our tests of r²SCAN on semiconductors and insulators without moments, the bulk modulus was typically 6% from the measured one (167 crystals), and the shear modulus 4%, mostly too high (57)."}, "notes": ["The constants are the independent ones, in Voigt's notation, with x along a and y in the plane of a and b.", "The first three moduli are a polycrystal's, as Hill's means of Reuss's and Voigt's bounds, and they give the sound speeds and the Debye temperature. The hydrostatic bulk modulus is a single crystal's, in the limit of zero pressure. The minimum conductivity is Cahill's estimate of what vibrations alone would carry in the same solid fully disordered, at high temperature, and isn't the crystal's.", "An elastically stable crystal can still have unstable vibrations.", "The values leave out spin–orbit coupling.", "The remaining notes are on the crystal's structure and ground state.", "The gap in r²SCAN is typically 20 to 30% too narrow, by our tests."], "values": {"bulk_modulus_GPa": 149, "shear_modulus_GPa": 78.2, "young_modulus_GPa": 200, "poisson_ratio": 0.28, "elastically_stable": true, "elastic_constants_GPa": {"C11": 365, "C12": 64.4, "C13": 50.6, "C22": 228, "C23": 111, "C33": 309, "C44": 70.6, "C55": 52.6, "C66": 67.1}, "density_g_per_cm3": 5.64, "hydrostatic_bulk_modulus_GPa": 148, "bulk_modulus_bounds_GPa": [148, 150], "shear_modulus_bounds_GPa": [73.3, 83.1], "universal_anisotropy_index": 0.68, "bulk_over_shear_modulus": 1.91, "young_moduli_along_x_y_z_GPa": [345, 183, 254], "linear_compressibilities_along_x_y_z_per_TPa": [1.97, 2.91, 1.87], "longitudinal_sound_speed_km_per_s": 6.71, "transverse_sound_speed_km_per_s": 3.73, "mean_sound_speed_km_per_s": 4.15, "debye_temperature_K": 537, "minimum_lattice_thermal_conductivity_W_per_m_K": 1.5}, "measured": ["Measured on CaSnO3 (Pnma): bulk modulus 167.2 GPa (powder, ultrasonic interferometry).", "Measured on CaSnO3 (Pnma): bulk modulus 163 GPa.", "Measured on CaSnO3 (perovskite type, Pnma): density 5.572 g/cm³ (X-ray cell volume).", "Measured on CaSnO3 (orthorhombic, Pnma): longitudinal speed of sound 6.97 km/s (polycrystal).", "Measured on CaSnO3 (Pnma): shear modulus 88 GPa (powder, ultrasonic interferometry).", "Measured on CaSnO3 (perovskite structure, Pnma): transverse speed of sound 3.87 km/s (polycrystal)."], "structure": {"cell": {"a": 3.124, "b": 10.351, "c": 7.534}, "sites": [["Ca", "4c", 0, 0.2571, 0.25], ["Sn", "4a", 0, 0, 0], ["O", "4c", 0, 0.9218, 0.25], ["O", "8f", 0, 0.3699, 0.5558]], "relaxed_in": "r²SCAN", "starting_structure": "a calculated one from the Open Quantum Materials Database"}, "ground_state": {"method": "r²SCAN", "program": "dft", "energy_above_hull_meV_per_atom": 33, "magnetic_order": "none"}, "notes_on_the_results": {"notes": ["The remaining notes are on the crystal's structure and ground state.", "The crystal lies 33 meV per atom above another structure of this formula, a measured one (COD 9015404) in space group Pnma."]}, "run_times": {"this_property": ["r²SCAN relaxation in a fixed cell for the elastic constants, 6 runs (10 atoms, 162 k-points): from 7 s (5 steps) to 12 s (4 steps) on 16 vCPUs (AMD EPYC), summing to 57 s.", "r²SCAN relaxation in a fixed cell for the elastic constants (10 atoms, 162 k-points, 1 step): 10 s on 4 vCPUs (AMD EPYC).", "Together these used 16 vCPU-minutes."]}}